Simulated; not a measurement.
{"formula": "Ag2CuGaF6", "space_group": "P2_1/c", "property": "electric field gradients and quadrupole couplings", "method": {"name": "r²SCAN", "program": "dft", "known_error": "In our tests on 74 crystals, none a known magnet or with a U, 83 quadrupole couplings lay typically 10% from the measured ones, but small ones can be far off, and in four salts with nearly degenerate d orbitals Fe's Mössbauer splittings were mostly 1.6 to 3 times too large."}, "notes": ["The gradients are for atoms at rest. Vzz is the tensor's principal value of largest size. A coupling is the size of eQVzz/h, for the isotope's tabulated quadrupole moment Q (Stone, IAEA, INDC(NDS)-0833, 2021). A site's number counts its element's sites in the structure's order.", "The gradients are those of the magnetic state, whose order, uneven filling of the orbitals or slight distortion can give a site a gradient or an asymmetry that the structure's symmetry forbids. Where it makes a site's atoms differ, the largest is given. An NQR line leaves out the hyperfine field of that order, which would split it.", "The remaining notes are on the crystal's structure and ground state.", "Without a U, r²SCAN can turn an insulating oxide or halide with moments into a metal.", "r²SCAN can give a metal moments that are too large, or that the real one lacks, and can choose the wrong order."], "caution": "Some of these results are doubtful; see the notes after them.", "values": {"sites": {"Ag": {"Vzz_1e21_V_per_m2": -2.76, "asymmetry": 0.91}, "Cu": {"Vzz_1e21_V_per_m2": 1.61, "asymmetry": 0.3, "Vzz_axis": "at 70° to its shortest bond (to F)", "isotope": "63Cu", "quadrupole_coupling_size_MHz": 8.57, "highest_NQR_line_MHz": 4.35}, "Ga": {"Vzz_1e21_V_per_m2": -1.51, "asymmetry": 0.3, "isotope": "69Ga", "quadrupole_coupling_size_MHz": 6.24, "highest_NQR_line_MHz": 3.17}, "F1": {"Vzz_1e21_V_per_m2": 8.04, "asymmetry": 0.28}, "F2": {"Vzz_1e21_V_per_m2": 8.72, "asymmetry": 0.25}, "F3": {"Vzz_1e21_V_per_m2": 9.47, "asymmetry": 0.15}}}, "structure": {"cell": {"a": 5.593, "b": 5.463, "c": 10.046, "beta": 124.26}, "sites": [["Ag", "4e", 0.2573, 0.0392, 0.7474], ["Cu", "2a", 0, 0, 0], ["Ga", "2d", 0.5, 0, 0.5], ["F", "4e", 0.197, -0.0019, 0.2784], ["F", "4e", 0.2741, 0.6953, 0.0478], ["F", "4e", 0.343, 0.2126, 0.0313]], "relaxed_in": "r²SCAN", "starting_structure": "a calculated one from the Alexandria database"}, "ground_state": {"method": "r²SCAN", "program": "dft", "energy_above_hull_meV_per_atom": 111, "magnetic_order": "ferromagnetic"}, "notes_on_the_results": {"notes": ["At Cu, a coarser mesh of k-points changes the gradient by 13%.", "By Löwdin's projections, Cu's d orbitals hold 9.80 electrons, and dxy + dx²−y² − (dxz + dyz)/2 − dz² is −0.07, with z along the axis of Vzz. These counts move charge from anions to cations, so they compare only between sites with like neighbours, and to about 0.03 electron. A positive imbalance makes Vzz more positive, but uneven p orbitals, which aren't counted, often outweigh it.", "At Ag, Ga, F1, F2 and F3, a coarser mesh of k-points may change the gradient by up to a quarter, or by 0.04 × 10²¹ V/m² where it is small.", "Where the asymmetry is near 1, Vzz's sign and axis say little."]}, "run_times": {"this_property": ["r²SCAN single point with electric field gradients, 2 runs (20 atoms, spin-polarised): 81 s (360 k-points) and 90 s (756 k-points) on 16 vCPUs (AMD EPYC).", "r²SCAN single point (20 atoms, 360 k-points, spin-polarised): 91 s on 16 vCPUs (AMD EPYC).", "Together these used 70 vCPU-minutes."]}}